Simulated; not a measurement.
{"formula": "V12AlGe3", "space_group": "Pmmm", "property": "magnetic moments under pressure", "method": {"name": "r²SCAN, from cells of slightly less and more volume with the shape and atoms relaxed, at 0 K", "program": "dft", "known_error": "In our tests of r²SCAN on three strongly magnetic metals, the net moment's fall with pressure was within 12% of the measured one in two of them, but three times too small in YFe₂, and in 29 crystals whose d ln m/d ln V was 1 or more, another meta-GGA found no magnetic order in half, and typically differed by a factor of two in the rest."}, "caution": "The crystal's structure or ground state is in some doubt; see the notes after the results.", "values": {"log_moment_slope_with_log_volume": 8.31, "hydrostatic_bulk_modulus_GPa": 164}, "structure": {"cell": {"a": 4.766, "b": 4.766, "c": 9.497}, "sites": [["V", "2m", 0, 0.2525, 0], ["V", "2n", 0, 0.2521, 0.5], ["V", "2s", 0.5, 0, 0.1261], ["V", "2s", 0.5, 0, 0.3747], ["V", "4x", 0.2485, 0.5, 0.2517], ["Al", "1f", 0.5, 0.5, 0], ["Ge", "1h", 0.5, 0.5, 0.5], ["Ge", "2q", 0, 0, 0.251]], "relaxed_in": "r²SCAN", "starting_structure": "a calculated one from the Materials Project"}, "ground_state": {"method": "r²SCAN", "program": "dft", "energy_above_hull_meV_per_atom": 26, "magnetic_order": "antiferromagnetic", "kind_of_order_is_decided_in_this_method": false}, "notes_on_the_results": {"notes": ["With 2% less and more volume (steps of 0.02 in ln V), and the shape and atoms relaxed, in the same magnetic order, the pressure changes by +3.43 and −3.11 GPa, which is a bulk modulus of 164 GPa. Each 1% of volume changes a by 0.32%, b by 0.34% and c by 0.34%.", "The integral of the spin density's size, which is 0.45 μB per atom, changes by −16.90% when squeezed and by +16.36% when stretched, so d ln m/d ln V is 8.31.", "The remaining notes are on the crystal's structure and ground state.", "The magnetic order is undecided, since the lowest states are too close to rank with confidence. DFT often gives a metal weak moments that the real one lacks, so this one's may not be real."]}, "run_times": {"this_property": ["r²SCAN relaxation in a fixed cell, 6 runs (32 atoms, 224 k-points, spin-polarised): from 4.2 min (2 steps) to 14 min (4 steps) on 16 vCPUs, summing to 42 min."]}}